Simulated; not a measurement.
{"formula": "MgNi2P", "space_group": "Pnma", "property": "Bader charges", "method": {"name": "r²SCAN, with Bader's analysis of the density", "program": "our DFT code", "known_error": "In our tests on over 100 crystals, our DFT code's and VASP's mean charges of an element differed by 0.01 e in the median, and by about 0.3 e at most, in perchlorates, where our DFT code's match a calculation with all the electrons."}, "notes": ["A Bader charge is not an oxidation state: in a salt it's usually smaller, and in an alloy it also counts how the atoms share the space.", "Our own script averages the atoms' charges, and gives any maximum of the density on a bond between two like atoms of a non-metal or metalloid to those atoms.", "Electrons between the atoms, as in an electride, count as an atom's unless the density has a maximum there."], "values": {"mean_charges_e": {"Mg": 1.63, "Ni": -0.35, "P": -0.94}, "mean_basin_volumes_Å3": {"Mg": 5.4, "Ni": 14.2, "P": 16.4}}, "structure": {"cell": {"a": 6.405, "b": 6.294, "c": 4.98}, "sites": [["Mg", "4c", 0.0184, 0.25, 0.1268], ["Ni", "8d", 0.1742, 0.0535, 0.5995], ["P", "4c", 0.3738, 0.25, 0.8767]], "relaxed_in": "r²SCAN", "starting_structure": "a calculated one from the Materials Project"}, "ground_state": {"method": "r²SCAN", "program": "our DFT code", "energy_above_hull_meV_per_atom": 0, "magnetic_order": "none"}, "run_times": {"this_property": ["Our DFT code, r²SCAN single point with Bader charges (16 atoms, 432 k-points): 18 s on 16 vCPUs (AMD EPYC)."]}}